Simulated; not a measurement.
{"property": "capture of carriers at a defect's level", "host": "α-Al₂O₃", "formula": "Al2O3", "space_group": "R-3c", "defect": "La on a site of Al next to an interstitial O", "symbol": "La_Al–O_i", "level": "(+2/+1)", "series": ["Capture at the levels of La_Al–O_i in α-Al₂O₃", "Capture at the (+2/+1) level of La_Al in α-Al₂O₃, alone and with a neighbouring defect", "Capture at the (+2/+1) level of O_i in α-Al₂O₃, alone and with a neighbouring defect"], "method": "Every value is calculated by DFT, and not measured, in our plane-wave PAW DFT code. Each is under its method's name: the screened hybrid HSE06; DD-r²SCAN, which is r²SCAN with a share of 1/ε∞ = 0.322 of unscreened exact exchange; the middle-range hybrid HISS; or plain r²SCAN, whose gap is too narrow. The cell has 190 sites, on r²SCAN's lattice, with one mean-value k-point and smooth cutoffs centred on 510 eV (HSE06 and HISS) and 540 eV (DD-r²SCAN and r²SCAN). Each charge's start came from a search of many sites, shapes and spins in r²SCAN and HSE06, on an earlier build. HSE06 relaxed those starts. To find two states that a downhill path joins, one charge's structure is then given the other charge and relaxed. Each method relaxed both states at those spins, and followed each along the line through the minima, with closed shells kept unpolarised. Lower electronic states were searched for at both minima's structures, and not at the other points. The points take a looser SCF tolerance than the default, which moved a test's energy by under 0.2 meV. Where the carrier leaves its orbital on the defect, the difference of the two curves is extended as a straight line. Levels have Kumagai and Oba's correction (Phys. Rev. B 89, 195205), and count from that method's own band edges. The ions beyond the cell are added, as a second vibration that a point charge displaces, to the relaxation energies, Huang–Rhys factors, light, barriers and cross-sections. Cross-sections follow Alkauskas, Yan and Van de Walle (Phys. Rev. B 90, 075202), on each method's anharmonic curves. All take HSE06's electron–phonon coupling with the bands within 26 meV of the edge, uncorrected for the cell's charge, and a point charge's Sommerfeld factor at HSE06's harmonic mean mass. That analysis is by our own code. There is no spin–orbit coupling, dispersion term, vibrational entropy or narrowing of the gap by vibrations.", "lab_check": {"result": "This kind missed most of the marks that were set before it was compared with measurements. Only its levels passed. The figures are HSE06's, mostly for Si, Ge and GaN, and no gate oxide or silicon nitride was checked.", "levels": "Passed in HSE06 and DD-r²SCAN, and missed in the other two. 55 of 57 were found, and missed by 0.13 eV on average (10% of the gap), and by up to 0.67. DD-r²SCAN's missed by 0.13, HISS's by 0.18 and r²SCAN's by 0.28. Differences within a host missed by 0.14 eV, which is 90% of their mean size, though those over 0.2 eV had the right sign in 93% of pairs. The only three in oxides (Ga₂O₃ and ZnO) were all about 0.4 eV too shallow (34 to 71% of their depth). HSE06's gaps of GaN and AlN are 8% too narrow, and the other hybrids' 5 to 16% too wide. Oxides' gaps may be further off.", "relaxation_energies": "Missed. 20 were too large by 0.17 eV on average (53% of the measured mean), as an offset and not a factor, and the other hybrids' were larger still. In GaN about 0.07 eV of that comes from how the measured ones are defined. Changes within a host were good to 28%, and those over 0.1 eV had the right sign in 96% of pairs. Ten phonon energies were 37% too low, largely as they leave out the ions beyond the cell.", "light": "Missed. All 16 energies were too low, by 0.45 eV on average (17%; DD-r²SCAN's missed by 12% and HISS's by 11%) and by up to 1.3 in ZnO, though changes over 0.2 eV within a host all had the right sign. Ten widths in GaN were within 11% on average, but their order was unreliable.", "cross_sections": "Missed badly. 30 of 44 got a value. The 16 that release under three times their relaxation energy were off by a median factor of 10, and by up to 10⁵. The other 14 were off by a median factor of about 6,000, and by up to 10¹⁰ or more, nearly all too low, as were all 7 at attractive centres.", "barriers": "Missed. The cross-sections' own had a value for only 11, which missed by 0.02 eV on average, or as much as their size. Of the 16 classical barriers on the curves, 8 were under 0.1 eV, and the rest were 0.12 to 2.3 eV. So a high barrier or a small cross-section here doesn't show that the real capture is slow."}, "known_error": "A random sample, of 69 levels of 25 defects, was repeated in HSE06 in a cell about twice as large, at one k-point. In gaps over 2 eV the levels moved by 0.3% of the gap on average, the relaxation energies by 1.5% of their mean and the barriers by 5% of theirs. In narrower gaps those were 1.3%, 7% and 27%, the last mostly in a few cases. Cross-sections typically moved under twofold, but at worst by over 10⁵ (in Ge). By the later, fuller set of those repeats, about one in nine distances between the minima, and one in seven Huang–Rhys factors, moved by 10% or more. Searching 26 crossings in all coordinates changed their barriers by about 20% of their mean, and lowered 5 by over 0.1 eV. In a small cell, VASP's HSE06 repeated 172 sums of the two relaxation energies to 0.3% of their mean in the wider gaps, and to 0.5% in the narrower. In one more it ended in another electronic state, and was 55% higher. A barrier that rests on an extended curve is rough. Searching 61 defects again, with three times the random moves, found a lower state at 7 of their 183 stable charges (4%).", "definitions": "Q is the mass-weighted distance along the straight line from the higher charge's minimum (x = 0) to the lower's (x = 1). A charge's relaxation energy is its energy at the other's structure above its own minimum. Its phonon energy is from the cell's curvature along Q about that minimum, and its Huang–Rhys factor counts the phonons in its relaxation. A barrier on the curves is the least classical energy at which the two states meet, with the carrier at its band's edge. Tunnelling or a crossing off the line can make a real activation energy far lower, and a repulsive centre's field adds to it. Marcus's is (released − λ)²/4λ, for the mean relaxation energy λ, where the two are within twofold. A capture is inverted if it releases more than the final charge's relaxation energy. Light's energies are vertical ones, between the level and that band's edge. They're given where they lie in the gap and both charges keep the carrier on the defect, and don't show that it glows. A width is at half height, for a Gaussian. It takes one vibration along the line for all those in the cell, and so is narrower than they would give wherever soft and stiff ones both take part. A cross-section is for direct capture by many phonons alone, into one final structure, and is the coefficient over √(3kT/m), with the density-of-states mass. It leaves out capture through excited or hydrogen-like states, other vibrations, Auger capture and light, so a real one can be far larger. The carrier is taken to be in its band, though many oxides trap holes by themselves. A host's atom between the sites, with an empty site beside it, has sometimes just swung aside by about 1 Å, with its bonds whole. A small v is a vacancy.", "notes_with_values_in_HSE06_unless_they_name_another_method": ["Some of these results are doubtful; see the notes after them."], "band_gap_eV": {"HSE06": 8.11, "DD-r²SCAN": 10.15, "HISS": 9.45, "r²SCAN": 7.15}, "level_above_valence_band_eV": {"HSE06": 0.45, "DD-r²SCAN": 1.43, "HISS": 0.89, "r²SCAN": -0.13}, "distance_between_the_minima_u½Å": {"HSE06": 1.95, "DD-r²SCAN": 2.21, "HISS": 2.18, "r²SCAN": 1.58}, "longest_move_of_an_atom_Å": {"HSE06": 0.18, "DD-r²SCAN": 0.21, "HISS": 0.2, "r²SCAN": 0.14}, "part_of_each_relaxation_energy_from_ions_beyond_the_cell_eV": 0.39, "states": [{"charge": 2, "net_spin_μB": 2, "structure_in_HSE06": "One La lies 0.62 Å from a 6-fold site of Al, with 11 O at 2.11 to 3.06 Å. One O lies 0.87 Å from a 4-fold site of O, with 1 O at 1.31 Å, 1 Al at 1.79 Å and 1 La at 2.52 Å. Those two atoms are 2.52 Å apart. Of the host's other atoms, these have drawn apart: Al–O from 1.86 to 2.51 Å.", "relaxation_is_a_rough_one_from_an_extended_curve_in": "r²SCAN", "relaxation_energy_eV": {"HSE06": 1.02, "DD-r²SCAN": 1.46, "HISS": 1.41, "r²SCAN": 0.7}, "phonon_energy_meV": {"HSE06": 46, "DD-r²SCAN": 48, "HISS": 48, "r²SCAN": 33}, "Huang_Rhys_factor": {"HSE06": 17.0, "DD-r²SCAN": 26.0, "HISS": 25.0, "r²SCAN": 13.0}}, {"charge": 1, "net_spin_μB": 1, "structure_in_HSE06": "One La lies 0.62 Å from a 6-fold site of Al, with 11 O at 2.12 to 3.04 Å. One O lies 0.84 Å from a 4-fold site of O, with 1 O at 1.30 Å, 1 Al at 1.79 Å and 1 La at 2.56 Å. Those two atoms are 2.56 Å apart. Of the host's other atoms, these have drawn apart: Al–O from 1.86 to 2.53 Å.", "relaxation_energy_eV": {"HSE06": 1.6, "DD-r²SCAN": 1.93, "HISS": 1.93, "r²SCAN": 1.0}, "phonon_energy_meV": {"HSE06": 56, "DD-r²SCAN": 55, "HISS": 55, "r²SCAN": 51}, "Huang_Rhys_factor": {"HSE06": 25.0, "DD-r²SCAN": 32.0, "HISS": 31.0, "r²SCAN": 15.0}}], "electron_capture": {"reaction": "La_Al–O_i(+2) + e⁻ → La_Al–O_i(+1)", "centre": "attractive", "energy_released_eV": {"HSE06": 7.66, "DD-r²SCAN": 8.72, "HISS": 8.56, "r²SCAN": 7.28}, "barrier_rests_on_an_extended_curve_in": "HSE06, DD-r²SCAN, HISS and r²SCAN", "barrier_on_the_curves_eV": {"HSE06": "over 2.5", "DD-r²SCAN": "over 2.5", "HISS": "over 2.5", "r²SCAN": "over 2.5"}, "Marcus's_barrier_eV": {"HSE06": "over 2.5", "DD-r²SCAN": "over 2.5", "HISS": "over 2.5", "r²SCAN": "over 2.5"}, "emitted_light_eV": {"HSE06": 6.06, "DD-r²SCAN": 6.79, "HISS": 6.63, "r²SCAN": 6.28}, "its_width_at_0_K_eV": {"DD-r²SCAN": 0.8, "HISS": 0.81, "r²SCAN": 0.62}, "doubts_on_the_cross_section": "In HSE06 the capture releases over three times its relaxation energy, where one vibration gives far too little, and other routes usually take over. The coupling was taken at a minimum beyond the stretch over which the curves follow one orbital, so it may be another orbital's. The coupling is that of one of several orbitals of nearly the same energy, so the carrier's own may differ. An attractive centre often captures much faster through its hydrogen-like states.", "direct_multiphonon_cross_section_at_300_K_cm²": {"HSE06": "under 1e-24", "DD-r²SCAN": "under 1e-24", "HISS": "under 1e-24", "r²SCAN": "under 1e-24"}, "in_HSE06": {"coupling_eV_per_u½Å": 0.0065, "coupling_taken_at": "La_Al–O_i(+1)", "Sommerfeld_factor_at_300_K": 20.0}}, "hole_capture": {"reaction": "La_Al–O_i(+1) + h⁺ → La_Al–O_i(+2)", "centre": "repulsive", "energy_released_eV": {"HSE06": 0.45, "DD-r²SCAN": 1.43, "HISS": 0.89, "r²SCAN": -0.13}, "barrier_rests_on_an_extended_curve_in": "DD-r²SCAN, HISS and r²SCAN", "barrier_on_the_curves_eV": {"DD-r²SCAN": 0.0, "HISS": 0.09}, "Marcus's_barrier_eV": {"HSE06": 0.14, "DD-r²SCAN": 0.01, "HISS": 0.09, "r²SCAN": 0.28}, "absorbed_light_that_frees_the_carrier_eV": {"HSE06": 2.05, "DD-r²SCAN": 3.36, "HISS": 2.82, "r²SCAN": 0.87}, "doubts_on_the_cross_section": "The coupling was taken at a minimum beyond the stretch over which the curves follow one orbital, so it may be another orbital's.", "direct_multiphonon_cross_section_at_300_K_cm²": {"HSE06": 3.4e-19, "DD-r²SCAN": 2.4e-17, "HISS": 2e-18, "r²SCAN": 7.7e-22}, "its_range_among_the_hybrids_in_decades": 1.8, "in_HSE06": {"coupling_eV_per_u½Å": 0.041, "coupling_taken_at": "La_Al–O_i(+2)", "Sommerfeld_factor_at_300_K": 0.0013, "coefficient_at_300_K_cm³_per_s": 2.7e-12, "cross_section_cm²": {"150 K": 2.2e-20, "450 K": 1.7e-18}, "its_activation_energy_near_300_K_eV": 0.11}}, "agreement_between_methods": {"the_level_lies": {"in the gap's lower half": "HSE06, DD-r²SCAN and HISS", "outside the gap": "r²SCAN"}, "the_lower_barrier_on_the_curves_is": {"the hole's": "HSE06, DD-r²SCAN, HISS and r²SCAN"}, "the_electron's_capture_is": {"inverted": "HSE06, DD-r²SCAN, HISS and r²SCAN"}, "the_hole's_capture_is": {"not inverted": "HSE06, DD-r²SCAN, HISS and r²SCAN"}, "range_of_λ_among_the_hybrids_as_percent_of_its_mean": 25}, "atoms_in_HSE06": {"orbital_that_takes_the_carrier": "By Löwdin's projections at x = 0.5 and one k-point, which can make like atoms differ, it has 39% on O10 (mostly p), 30% on O5 (mostly p) and 6% on La1 (mostly d), and 8% on the half of the atoms that is furthest from the defect.", "bonds_and_near_distances_that_change_most_Å_from_+2_to_+1": ["O10–Al3 2.257 → 2.003", "O5–O10 2.10 → 2.30", "O10–Al5 1.938 → 1.801", "Al3–O9 1.809 → 1.917", "O11–Al4 1.891 → 1.988", "O5–La1 2.250 → 2.156", "Al2–O5 1.900 → 1.813"], "columns": "atom | place at x = 0, in Å from the defect's middle | move to x = 1, in Å | moments at x = 0 and 1, in μB | Bader charges likewise", "nearest_atoms": ["O1 | 0.75 0.61 -0.80 | -0.02 0.05 -0.01 | 0.47 0.46 | -0.45 -0.45", "La1 | -0.75 -0.61 0.80 | -0.07 0.01 -0.01 | 0.04 0.00 | 2.13 2.11", "O2 | -0.43 0.95 -1.25 | -0.02 0.01 -0.02 | 0.29 0.30 | -0.62 -0.62", "Al1 | 1.89 0.76 -2.18 | 0.01 -0.02 0.02 | 0.01 0.01 | 2.58 2.58", "O3 | -1.90 -2.36 1.03 | -0.01 -0.03 0.00 | 0.00 0.00 | -1.61 -1.62", "O4 | -1.73 1.27 1.09 | -0.01 0.04 0.01 | 0.00 0.00 | -1.63 -1.63", "O5 | 1.48 -0.83 1.08 | -0.15 0.10 -0.02 | 0.31 0.02 | -1.40 -1.62", "O6 | 2.67 -0.64 -1.23 | 0.00 -0.01 0.03 | 0.00 0.00 | -1.71 -1.71", "O7 | 2.40 2.26 -1.18 | 0.01 0.00 0.00 | 0.08 0.08 | -1.66 -1.66", "O8 | 0.03 -1.84 -1.23 | 0.00 0.00 0.00 | 0.01 0.01 | -1.66 -1.66", "O9 | -0.10 -2.04 3.10 | 0.04 -0.01 -0.01 | 0.00 0.00 | -1.71 -1.71", "Al2 | 1.75 0.85 1.93 | -0.03 -0.02 -0.03 | 0.01 0.00 | 2.58 2.59", "Al3 | 1.61 -2.03 2.49 | 0.11 0.04 -0.14 | 0.01 0.00 | 2.58 2.59", "Al4 | 4.07 -0.54 0.10 | -0.04 -0.09 0.07 | 0.01 0.00 | 2.59 2.59", "O10 | 3.20 -2.01 0.88 | -0.01 -0.06 0.11 | 0.53 0.00 | -1.24 -1.71", "O11 | 4.76 0.68 -1.17 | 0.00 -0.03 0.01 | 0.00 0.00 | -1.72 -1.72", "O12 | -1.56 3.59 1.04 | 0.00 0.02 -0.01 | 0.00 0.00 | -1.72 -1.72", "Al5 | 4.03 -3.41 1.92 | 0.00 0.02 -0.06 | 0.01 0.00 | 2.59 2.59"]}, "curves_in_HSE06": {"columns": "x | Q in u½Å | the cell's energy in eV above its own minimum, of La_Al–O_i(+2) | of La_Al–O_i(+1). Brackets mark a point that the curve leaves out, as one charge's electrons are changing their state there or before it, and a dash one that wasn't obtained.", "points": ["-1.56 | -3.04 | 2.602 | –", "-1.15 | -2.25 | 1.404 | –", "-0.76 | -1.49 | 0.607 | –", "-0.39 | -0.76 | 0.155 | (1.777)", "0.00 | 0.00 | 0.000 | (1.207)", "0.25 | 0.49 | 0.058 | 0.734", "0.50 | 0.98 | 0.220 | 0.337", "0.75 | 1.46 | 0.439 | 0.086", "1.00 | 1.95 | (0.623) | 0.000", "1.32 | 2.58 | (0.795) | 0.150", "1.64 | 3.19 | – | 0.613", "1.95 | 3.81 | – | 1.415", "2.27 | 4.43 | – | 2.619"]}, "host_crystal": {"primitive_cell_Å": ["-4.7596 0.0000 0.0000", "2.3798 -4.1219 0.0000", "-2.3798 1.3740 4.3321"], "supercell_matrix": [[-2, -3, -1], [0, 2, -1], [3, 0, -1]], "nearest_image_Å": 12.7, "means_over_directions_in_r²SCAN": {"optical_permittivity": 3.1, "static_permittivity": 10.1, "mean_longitudinal_optical_phonon_meV": 108}, "masses_of_one_band_and_valley_in_HSE06": {"electron": {"density_of_states": 0.38, "harmonic_mean": 0.38}, "hole": {"density_of_states": 2.1, "harmonic_mean": 0.9}}}, "notes_on_the_results": {"notes_with_values_in_HSE06_unless_they_name_another_method": ["In HSE06, DD-r²SCAN and HISS the carrier changes its orbital on the defect between the minima. The curves keep to one orbital, so barriers beyond that change are less sure.", "In r²SCAN the level lies outside the gap, so one of the two charges would give up its carrier to a band."]}, "run_times": ["HSE06 relaxation and search for lower electronic states in our DFT code, 3 runs (191 atoms): 32 to 33 s each on one H100.", "HSE06 in our DFT code: both charges' relaxations, the points of both curves, and the searches for lower electronic states (191 atoms): 185 s on one H100.", "HSE06 relaxation of the perfect supercell, and band edges in the primitive cell, in our DFT code (190 atoms): 22 s on one H200.", "HSE06 electron–phonon couplings with the band edges in our DFT code (191 atoms): 170 s on one H100.", "DD-r²SCAN in our DFT code: both charges' relaxations, the points of both curves, and the searches for lower electronic states (191 atoms): 332 s on one H100.", "DD-r²SCAN relaxation of the perfect supercell, and band edges in the primitive cell, in our DFT code (190 atoms): 14 s on one H200.", "HISS in our DFT code: both charges' relaxations, the points of both curves, and the searches for lower electronic states (191 atoms): 251 s on one H100.", "HISS relaxation of the perfect supercell, and band edges in the primitive cell, in our DFT code (190 atoms): 28 s on one H200.", "r²SCAN in our DFT code: both charges' relaxations, the points of both curves, and the searches for lower electronic states (191 atoms): 1,149 s on 32 vCPUs (Intel Xeon Platinum 8488C).", "r²SCAN relaxation of the perfect supercell, and band edges in the primitive cell, in our DFT code (190 atoms): 12 s on 32 vCPUs (AMD EPYC)."]}